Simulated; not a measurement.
{"material": "amorphous Si₇₄Zr₁₆B₁₀ oxide", "nominal_atomic_percent": {"B": 3.39, "O": 66.1, "Si": 25.08, "Zr": 5.42}, "how_its_cells_were_made": "The learned potential PET-MAD-S 1.6 cooled 6 melts of about 99 atoms (starting temperature 4300 to 4500 K) at 120 K/ps, with its pressure corrected to DFT's, to 45% of their starting temperature, and then to 300 K in a few ps. VASP, in r²SCAN+rVV10 without spin, then relaxed each glass's atoms and volume at 0 K. Springs kept the hot anions from pairing. So fast a quench leaves more disorder than a real glass has, and the composition may really crystallise or unmix.", "caution": "Some of these results are doubtful; see the notes after them.", "cell": "Number 1 of 6. One cell's values scatter about the glass's.", "atoms_in_the_cell": {"B": 4, "O": 66, "Si": 25, "Zr": 5}, "structure": {"method": "A learned potential's quench, last relaxed in r²SCAN+rVV10 by our DFT code.", "cubic_cell_side_angstrom": 11.281, "positions_angstrom": {"B": [[2.88, 1.88, 4.54], [9.03, 6.71, 1.03], [5.12, 0.81, 1.88], [2.7, 3.48, 2.65]], "O": [[8.39, 7.22, 2.13], [5.15, 6.68, 1.07], [3.11, 11.02, 6.66], [4.15, 0.08, 2.12], [2.1, 10.83, 4.27], [6.17, 4.22, 0.31], [10.91, 8.57, 1.65], [6.12, 1.54, 1.61], [2.6, 6.16, 7.82], [10.31, 7.34, 9.09], [7.49, 9.22, 0.64], [6.94, 1.24, 6.2], [9.79, 6.83, 5.15], [6.1, 7.8, 10.13], [1.87, 0.91, 0.45], [7.55, 7.99, 5.23], [8.42, 6.96, 11.04], [8.88, 4.15, 10.44], [3.93, 3.79, 2.17], [0.48, 0.16, 9.52], [2.12, 9.39, 1.67], [4.99, 1.4, 8.01], [7.55, 1.8, 10.12], [9.21, 0.11, 5.5], [1.61, 6.77, 1.46], [0.64, 7.55, 6.42], [7.93, 5.22, 5.76], [6.9, 3.75, 2.89], [0.77, 6.51, 3.98], [10.1, 1.88, 10.39], [1.08, 8.39, 10.72], [3.29, 6.3, 3.44], [2.48, 2.22, 3.23], [1.91, 1.74, 5.49], [3.67, 3.62, 7.86], [8.54, 2.4, 1.23], [10.34, 4.54, 6.64], [4.2, 1.62, 4.81], [2.8, 10.36, 10.09], [5.6, 9.84, 5.37], [7.7, 1.24, 3.58], [8.39, 7.13, 7.47], [8.93, 2.79, 5.14], [3.78, 5.19, 5.73], [1.48, 4.16, 6.7], [4.6, 5.59, 10.02], [9.62, 0.48, 8.07], [8.28, 9.0, 9.35], [11.05, 8.95, 4.27], [2.56, 1.52, 9.16], [8.43, 3.24, 7.57], [0.38, 11.01, 6.44], [6.27, 3.96, 8.83], [2.16, 8.63, 8.28], [0.03, 2.38, 8.01], [9.78, 9.33, 7.2], [1.68, 4.39, 2.66], [4.43, 2.88, 10.22], [3.09, 7.76, 5.83], [10.15, 5.98, 0.93], [0.21, 4.73, 9.06], [6.46, 8.9, 3.05], [11.24, 11.03, 2.56], [3.57, 7.91, 10.48], [5.3, 7.17, 4.63], [8.92, 9.72, 2.84]], "Si": [[4.84, 7.0, 10.8], [7.54, 8.29, 10.6], [9.26, 8.24, 8.28], [2.41, 8.82, 9.87], [11.22, 7.5, 4.95], [8.74, 2.6, 10.9], [7.81, 8.78, 2.18], [6.18, 8.54, 4.61], [1.93, 0.44, 10.2], [10.54, 9.62, 2.86], [8.89, 3.98, 6.23], [2.09, 7.54, 7.12], [0.19, 3.94, 7.64], [7.41, 2.31, 2.38], [1.79, 6.0, 2.85], [3.83, 6.62, 4.94], [10.09, 10.86, 6.77], [5.41, 4.19, 10.15], [3.87, 2.33, 8.81], [10.7, 1.27, 9.02], [8.38, 6.78, 5.89], [2.91, 4.77, 7.05], [1.12, 8.28, 1.06], [8.2, 1.33, 5.13], [1.8, 0.11, 5.75]], "Zr": [[6.99, 2.2, 8.29], [10.14, 5.66, 10.18], [1.93, 11.25, 2.28], [4.91, 0.3, 6.11], [5.51, 4.92, 1.99]]}}, "density": {"method": "The volume that VASP's r²SCAN+rVV10 gave after the learned potential's quench.", "known_error": "It was 4% from the measured density (root mean square) in 45 oxide glasses and dense films.", "g_per_cm3": 2.61}, "thermal_conductivity": {"method": "Calculated by the harmonic theory of Allen and Feldman, in r²SCAN+rVV10 without spin, by our plane-wave PAW DFT code. That relaxed the cell's atoms again at its volume, to 0.003 eV/Å, and found its force constants by perturbation theory, at 500 eV and Γ. They were interpolated to 4×4×4 wavevectors, with the long-ranged forces of the Born charges. A mode's diffusivity sums its couplings to the others by the heat flux, and we gave that sum's delta function a Gaussian's standard deviation of 1.5 meV, which is four spacings of the lower half of the modes. The modes have Bose–Einstein statistics, and the structure is frozen at every temperature. Anharmonicity, the long free paths of sound waves, any electrons' heat and a film's interfaces are left out.", "known_error": "It usually reads low, and it failed its check on films. For about 55 bulk oxide glasses at room temperature, it gave a median 0.8 of the measured value, and 0.65 to 1.1 for eight in ten. About a quarter of those were measured as diffusivities, which we multiplied by our own heat capacities. For 19 oxide and nitride films the median was 0.8 too, but that range was 0.5 to 1.6, and it predicted the changes between one laboratory's films no better than assuming none. In–Zn and In–Ga–Zn oxides read 0.45 to 0.75, and no oxide of Hf or Zr could be checked. Other temperatures are nearly unchecked, and the cold values can be much lower still, as Si₃N₄'s was at 100 K.", "at_300_k_w_per_m_k": 0.714, "along_x_y_and_z_at_300_k_w_per_m_k": [0.738, 0.667, 0.738], "by_temperature_w_per_m_k": {"100 K": 0.377, "150 K": 0.507, "200 K": 0.597, "250 K": 0.663, "300 K": 0.714, "400 K": 0.787, "500 K": 0.834, "600 K": 0.865}}, "dielectric_response": {"method": "Perturbation theory in r²SCAN+rVV10 by our DFT code, on a shifted 2×2×2 mesh, with the ions' part from the harmonic modes at Γ. One soft mode can dominate that part in a cell.", "known_error": "These weren't themselves checked against measurements. In 356 oxide cells both constants were a median 2% above those of a method in VASP, whose static constant erred by about 25% against measured oxides. That one was 1.6 to 1.8 times too high for five of nine films with much La or Zr, and only 0.4 to 0.6 of the four highest measured constants, those of Nb₂O₅, SrTa₂O₆, LaLuO₃ and a bismuth borate.", "electronic_dielectric_constant": 2.42, "static_dielectric_constant": 4.93, "mean_born_charges_e": {"B": 2.12, "O": -1.7, "Si": 3.3, "Zr": 4.21}}, "notes_on_the_results": {"caution": ["In this cell, as last relaxed in r²SCAN+rVV10 by our DFT code, boron has only two neighbours within 2 Å at 1 of 4 sites. The learned potential's fast quench often leaves such atoms, which a real glass needn't have. In r²SCAN+rVV10, cells with them typically have a harmonic mode at 1,800 to 2,100 cm⁻¹, which cells without them lack."]}, "run_times": ["r²SCAN+rVV10 relaxation, perturbation theory with a field and Allen–Feldman sums in our DFT code (100 atoms): 457 s on 16 vCPUs (AMD EPYC)."]}